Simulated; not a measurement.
{"formula": "Ce10Ga5Br4", "space_group": "I4/mcm", "property": "a calculation that gave no result", "of": {"calculation": "relaxation and ground state"}, "method": {"name": "r²SCAN+rVV10", "program": "dft"}, "structure": {"cell": {"a": 8.094, "c": 32.129}, "sites": [["Ce", "8f", 0, 0, 0.1533], ["Ce", "16l", 0.167, 0.667, 0.2043], ["Ce", "16l", 0.1712, 0.6712, 0.0736], ["Ga", "4a", 0, 0, 0.25], ["Ga", "16l", 0.1216, 0.6216, 0.3641], ["Br", "8f", 0, 0, 0.0563], ["Br", "8h", 0.3565, 0.8565, 0]], "relaxed_in": null, "starting_structure": "a measured one from the Crystallography Open Database"}, "notes_on_the_results": {"notes": ["It was stopped before it finished."]}, "run_times": {"relaxation_and_ground_state": ["The learned potential PET-MAD, first guess at the structure, which DFT may not use (38 atoms): 17 s on 4 vCPUs (AMD EPYC).", "r²SCAN+rVV10 single point, with its SCF unconverged, 6 runs (38 atoms, spin-polarised): from 37 min (9 k-points) to 91 min (36 k-points, light settings) on 4 vCPUs (Intel Xeon), summing to 7.5 h.", "r²SCAN+rVV10 single point, with its SCF unconverged, 14 runs (spin-polarised): from 16 min (76 atoms, 18 k-points, light settings) to 3.7 h (38 atoms, 36 k-points, light settings) on 16 vCPUs, summing to 15 h.", "r²SCAN+rVV10 single point, with its SCF unconverged, 2 runs (152 atoms, 16 k-points, spin-polarised, light settings): 74 min to 2.2 h each on 32 vCPUs (Intel Xeon).", "r²SCAN+rVV10 single point, 16 runs (spin-polarised): from 2.9 min (38 atoms, 36 k-points, light settings) to 23 min (76 atoms, 18 k-points, light settings) on one H100 GPU, summing to 3.0 h.", "r²SCAN+rVV10 single point, 8 runs (spin-polarised, light settings): from 3.6 min to 31 min (both of those: 38 atoms, 36 k-points) on 16 vCPUs, summing to 2.2 h.", "r²SCAN+rVV10 single point, 14 runs (spin-polarised): from 15 min (76 atoms, 18 k-points, light settings) to 4.7 h (38 atoms, 36 k-points, light settings) on 32 vCPUs, summing to 26 h.", "r²SCAN+rVV10 relaxation, with its SCF unconverged, 3 runs (38 atoms, 75 k-points, spin-polarised): 9.8 to 66 min each on 16 vCPUs, summing to 98 min.", "r²SCAN+rVV10 relaxation (38 atoms, 75 k-points, spin-polarised, 8 steps): 98 min on 32 vCPUs (AMD EPYC).", "r²SCAN+rVV10 single point (38 atoms, 36 k-points, light settings): 66 s on 4 vCPUs (Intel Xeon 6975P-C).", "r²SCAN+rVV10 single point, 2 runs (38 atoms, 36 k-points, spin-polarised, light settings): 1.9 to 3.0 min each on 16 vCPUs (Intel Xeon).", "r²SCAN+rVV10 single point, out of memory (152 atoms, 16 k-points, spin-polarised, light settings): 3 s on 32 vCPUs (Intel Xeon).", "r²SCAN+rVV10 relaxation, out of memory (38 atoms, 75 k-points, spin-polarised): 4 s on 32 vCPUs (Intel Xeon).", "r²SCAN+rVV10 single point with band energies, with its SCF unconverged, 2 runs (38 atoms, 100 k-points, bands at 73 k-points, spin-polarised): 1.8 to 2.1 h each on 16 vCPUs (Intel Xeon).", "r²SCAN+rVV10 single point with band energies, out of memory (38 atoms, 100 k-points, bands at 73 k-points, spin-polarised): 5 s on 32 vCPUs (Intel Xeon).", "Together these used 1374 vCPU-hours and 3.0 h of an H100."]}}